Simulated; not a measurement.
{"title": "Br* + H* → HBr(g), at the two atoms of one dimer (Si–Br and Si–H) on otherwise H-covered Si(001)-2×1", "sort": "recombinative desorption", "process": "epitaxy on Si from the vapour, or its doping, pretreatment or contamination", "equation": "Br* + H* → HBr(g)", "surface": "H-covered Si(001)-2×1: rows of dimers, eight to a cell. Each dangling bond bears H, except at the reacting site. The site is the two atoms of one dimer (Si and Si), of which the first bears Br and the second H. In the equation, * marks a group on the surface.", "series": [{"series": "recombinative desorption, as the reaction changes (crystal: Si; face: (001)-2×1; cover of the other sites: H; site: the two atoms of one dimer)", "what_changes": "the reaction", "here": "Br* + H* → HBr(g), at the two atoms of one dimer (Si–Br and Si–H)"}, {"series": "recombinative desorption, as the cover of the other sites changes (reaction: Br* + H* → HBr(g); crystal: Si; face: (001)-2×1; at the two atoms of one dimer (Si–Br and Si–H))", "what_changes": "the cover of the other sites", "here": "H"}, {"series": "recombinative desorption, as the crystal changes (reaction: Br* + H* → HBr(g); face: (001)-2×1; cover of the other sites: H; site: the two atoms of one dimer)", "what_changes": "the crystal", "here": "Si, at the two atoms of one dimer (Si–Br and Si–H)"}, {"series": "recombinative desorption, as the face changes (reaction: Br* + H* → HBr(g); crystal: Si; cover of the other sites: H)", "what_changes": "the face", "here": "(001)-2×1, at the two atoms of one dimer (Si–Br and Si–H)"}, {"series": "recombinative desorption, as the site changes (reaction: Br* + H* → HBr(g); crystal: Si; face: (001)-2×1; cover of the other sites: H)", "what_changes": "the site", "here": "at the two atoms of one dimer (Si–Br and Si–H)"}, {"series": "recombinative desorption, as the site's atoms change (reaction: Br* + H* → HBr(g); crystal: Si; face: (001)-2×1; cover of the other sites: H; site: the two atoms of one dimer)", "what_changes": "the site's atoms", "here": "at the two atoms of one dimer (Si–Br and Si–H)"}], "method": {"slab": "The slab has 7 atomic layers, and was built at the bulk's r²SCAN+rVV10 lattice constants. Its lowest two layers are held, as is the underside's ending of H. The top's reconstruction and cover were chosen, and weren't tested against others. For this record DFT relaxed all but the 64 held atoms of the slab's 160 (Si₁₁₂H₄₇Br), in a periodic cell of 15.37 by 15.37 Å at 90° (2.36 nm²) that is 25 Å high.", "dft": "Plane-wave PAW DFT in our DFT code, with a cutoff of 510 eV (around which the plane waves fade out), the single k-point (0.25, 0.25), Gaussian smearing of 0.02 eV and a dipole correction. Each gas is one molecule in a box, at the same cutoff. Structures were converged on r²SCAN+rVV10's own forces, to 0.03 eV/Å unless a doubt says otherwise, by our optimiser, in which a learned potential only chooses the next point. Each energy is then a single point with a search for lower electronic states, magnetic ones included. The values in HSE06-D3(BJ), rev-vdW-DF2 and RPBE are such single points on r²SCAN+rVV10's structures, and not those methods' own minima or saddles. RPBE has no dispersion term, so can put a state that dispersion binds, as it does a large adsorbed molecule, far too high.", "search": "Paths were searched with the potential PET-MAD (PET-MAD-S 1.6, learned from r²SCAN without spin), with D3(BJ) added. From 3 choices of reacting atoms it relaxed 95 poses with the bonds half made, tried to climb from 3 of them to saddles, and drove the bonds from 10 other starts, and found 8 paths, repeats included. 2 of the lowest paths were then tried in DFT. The record gives one that runs downhill from the gas if there is one, and otherwise the lowest, preferring those without side reactions. Each saddle has a negative curvature in DFT, and was followed down on both sides. A lower path, or another reaction altogether, may exist.", "clusters": "A value “on a cluster” is the slab's in HSE06-D3(BJ), plus the named method's less HSE06-D3(BJ)'s on H13BrSi9, which is cut from each structure around the reacting atoms, with H on its 12 cut bonds. A gas is its own cluster. Those runs are our DFT code's, all-electron and scalar-relativistic, with the functionals in x2c-TZVPPall with added diffuse functions, and with no counterpoise correction. CCSD(T) is on restricted Hartree–Fock orbitals, with a frozen core and frozen natural orbitals, in x2c-TZVPPall, and MP2 adds the step to x2c-QZVPPall with diffuse functions, without extrapolating. Whatever the cluster leaves out, such as most of a molecule's binding by dispersion, stays the hybrid's. As a test of the cut, the change from r²SCAN+rVV10 to HSE06-D3(BJ) in the reaction energy differs by 0.00 eV between cluster and slab, or 0% of that value.", "zero_point_terms": "They are harmonic, from the vibrations of 8 atoms at and around the reacting bonds, with all the others held. Each is for r²SCAN+rVV10's own states, and needn't suit a method whose value is between others."}, "known_errors": ["This sort of step missed our check against measurements. Against 6 measured barriers to the desorption of H₂ from Si, Ge and diamond, and of HCl and HBr from Ge, with zero-point terms added and the lowest of our mechanisms for each, r²SCAN+rVV10 was off by 0.33 eV on average (15% of their mean size), and too high in 4. On the same structures the error was 0.34 eV (15%) in HSE06-D3(BJ), 0.43 eV (19%) in rev-vdW-DF2, 0.49 eV (21%) in RPBE. Of 8 differences over 0.3 eV between those cases, r²SCAN+rVV10 had the right sign in 8, and was off by 0.63 eV (39%) on average. Most of the references rest on desorption peaks with an assumed prefactor, and are uncertain by about 15%. The largest misses, on diamond, are each for one mechanism. ", "In 94 random steps of this kind, a second search with two to four times the tries found a path more than 0.1 eV lower, or one with no barrier, in 6, where barriers averaged 1.0 eV. Six slower ones hadn't ended, and neither search can find a mechanism that wasn't among its routes.", "On our structures, mostly of non-metals, VASP's single points repeated 133 of r²SCAN+rVV10's barriers to 0.008 eV on average (1% of their mean size), and 159 reaction energies to 0.012 eV (1%). A finer k-mesh moved such values by under 0.01 eV on average (under 1%), and by 0.17 eV at most.", "Energies are electronic ones, extrapolated to no smearing, with no zero-point, thermal or entropy terms and no spin–orbit coupling. They hold for this slab and coverage, and the slab's size wasn't varied for this case."], "doubts": ["Some of these results are doubtful; see the notes after them."], "reacting_bonds": {"site_and_mechanism": "the two groups join and leave", "bonds_to_form": ["Br160–H159"], "bonds_to_break": ["Si12–H159"], "pairs_that_the_search_drew_together": ["Si11–H159"], "bonds_free_to_break_or_stay": ["Si11–Br160"]}, "outcome": "One saddle was found on the path. The path's largest rise is from the surface before the step to the products apart.", "values": [{"quantity": "barrier", "definition": "The energy of the saddle less that of the surface before the step.", "eV": {"r²SCAN+rVV10": 3.01, "CCSD(T) on a cluster": null, "HSE06-D3(BJ)": 2.96, "rev-vdW-DF2": 2.79, "RPBE": 2.68, "ωB97M-V on a cluster": null}, "agreement": "The slab's 3 methods with dispersion span 0.22 eV, or 7% of r²SCAN+rVV10's value.", "zero_point_term_to_add_eV": {"r²SCAN+rVV10": -0.09}}, {"quantity": "reverse barrier", "definition": "The energy of the saddle less that of the path's end.", "eV": {"r²SCAN+rVV10": 0.22, "CCSD(T) on a cluster": null, "HSE06-D3(BJ)": 0.22, "rev-vdW-DF2": 0.24, "RPBE": 0.16, "ωB97M-V on a cluster": null}, "agreement": "The slab's 3 methods with dispersion span 0.02 eV, or 9% of r²SCAN+rVV10's value.", "zero_point_term_to_add_eV": {"r²SCAN+rVV10": 0.0}}, {"quantity": "largest rise", "definition": "Each method's own largest rise from one state to a later one, between the reactants and the products, among the states that it calculated. In r²SCAN+rVV10 it's from the surface before the step to the products apart.", "eV": {"r²SCAN+rVV10": 3.15, "CCSD(T) on a cluster": 3.1, "HSE06-D3(BJ)": 3.15, "rev-vdW-DF2": 2.89, "RPBE": 2.68, "ωB97M-V on a cluster": 3.21}, "agreement": "The slab's 3 methods with dispersion span 0.26 eV, or 8% of r²SCAN+rVV10's value.", "zero_point_term_to_add_eV": {"r²SCAN+rVV10": -0.09}}, {"quantity": "reaction energy", "definition": "The energy of the products apart less that of the surface before the step. It's negative where the step releases energy. The surface after is the lowest of 3 relaxed forms.", "eV": {"r²SCAN+rVV10": 3.15, "CCSD(T) on a cluster": 3.1, "HSE06-D3(BJ)": 3.15, "rev-vdW-DF2": 2.89, "RPBE": 2.55, "ωB97M-V on a cluster": 3.21}, "agreement": "The slab's 3 methods with dispersion agree on the sign, and span 0.26 eV, or 8% of r²SCAN+rVV10's value. RPBE, without dispersion, has the same sign as r²SCAN+rVV10.", "zero_point_term_to_add_eV": {"r²SCAN+rVV10": -0.09}}, {"quantity": "reaction energy before anything leaves", "definition": "The energy of the path's end less that of the surface before the step.", "eV": {"r²SCAN+rVV10": 2.79, "CCSD(T) on a cluster": 2.93, "HSE06-D3(BJ)": 2.74, "rev-vdW-DF2": 2.55, "RPBE": 2.52, "ωB97M-V on a cluster": 3.04}, "agreement": "The slab's 3 methods with dispersion agree on the sign, and span 0.24 eV, or 9% of r²SCAN+rVV10's value. RPBE, without dispersion, has the same sign as r²SCAN+rVV10.", "zero_point_term_to_add_eV": {"r²SCAN+rVV10": -0.09}}, {"quantity": "desorption energy of what leaves", "definition": "The energy of the products apart less that of the path's end. It includes the surface's relaxation afterwards, and no barrier to it was searched for.", "eV": {"r²SCAN+rVV10": 0.36, "CCSD(T) on a cluster": 0.18, "HSE06-D3(BJ)": 0.4, "rev-vdW-DF2": 0.34, "RPBE": 0.03, "ωB97M-V on a cluster": 0.18}, "agreement": "The slab's 3 methods with dispersion agree on the sign, and span 0.06 eV, or 17% of r²SCAN+rVV10's value.", "zero_point_term_to_add_eV": {"r²SCAN+rVV10": 0.0}}], "rate_constants": {"about": "log₁₀ of rates in s⁻¹ over one saddle at one site, by harmonic transition-state theory. Each takes its method's energies, and r²SCAN+rVV10's quantum vibrations of the atoms that the zero-point terms cover, with those under 50 cm⁻¹ raised to that. The spread is that of the methods with dispersion. It isn't the whole error, since tunnelling, other paths, anharmonic motion and the other atoms' entropy are left out. None is given where a barrier is too low for the theory, or from a molecule that the method binds by under 3kT. They haven't been checked against measurements, and aren't rates of growth or etching.", "tables": [{"of": "From the surface before the step over the saddle. The products lie above this saddle, so the whole step can be far slower.", "rates": [{"celsius": 400, "log10_per_second": {"r²SCAN+rVV10": -7.9, "HSE06-D3(BJ)": -7.5, "rev-vdW-DF2": -6.2, "RPBE": -5.4}, "spread_in_decades": 1.7}, {"celsius": 600, "log10_per_second": {"r²SCAN+rVV10": -2.8, "HSE06-D3(BJ)": -2.5, "rev-vdW-DF2": -1.5, "RPBE": -0.9}, "spread_in_decades": 1.3}, {"celsius": 800, "log10_per_second": {"r²SCAN+rVV10": 0.5, "HSE06-D3(BJ)": 0.7, "rev-vdW-DF2": 1.5, "RPBE": 2.0}, "spread_in_decades": 1.0}, {"celsius": 1000, "log10_per_second": {"r²SCAN+rVV10": 2.7, "HSE06-D3(BJ)": 2.9, "rev-vdW-DF2": 3.6, "RPBE": 4.0}, "spread_in_decades": 0.9}]}, {"of": "Backwards from the path's end over the saddle. The molecule can desorb instead, so this doesn't rank gases by how readily they react.", "rates": [{"celsius": 400, "log10_per_second": {"r²SCAN+rVV10": 11.5, "HSE06-D3(BJ)": 11.6, "rev-vdW-DF2": 11.4, "RPBE": null}, "spread_in_decades": 0.2}, {"celsius": 600, "log10_per_second": {"r²SCAN+rVV10": 12.0, "HSE06-D3(BJ)": 12.0, "rev-vdW-DF2": 11.9, "RPBE": null}, "spread_in_decades": 0.1}, {"celsius": 800, "log10_per_second": {"r²SCAN+rVV10": 12.3, "HSE06-D3(BJ)": 12.3, "rev-vdW-DF2": 12.2, "RPBE": null}, "spread_in_decades": 0.1}, {"celsius": 1000, "log10_per_second": {"r²SCAN+rVV10": 12.4, "HSE06-D3(BJ)": 12.5, "rev-vdW-DF2": 12.4, "RPBE": null}, "spread_in_decades": 0.1}]}]}, "notes": ["CCSD(T) on a cluster gave no energy for the saddle. A closed shell or a doublet on the cluster can't stand for the slab's spin.", "HSE06-D3(BJ)'s values, and those on a cluster that build on them, are less sure, since the program warned of the surface after the step (dispersion reference change).", "ωB97M-V on a cluster gave no energy for the saddle. A closed shell or a doublet on the cluster can't stand for the slab's spin."], "states": {"about": "All of these are r²SCAN+rVV10's, unless a key names another method. An atom's number is its place in the cell, and a bonded neighbour is any atom within about 1.3 times the sum of the covalent radii, which at a saddle can be a mere contact. Energies count from the surface before the step, with any arriving gas far away. An imaginary wavenumber is from DFT's curvature along a direction that the optimiser's model gave, so its size is a lower limit. Stiff vibrations are the harmonic ones above 1300 cm⁻¹, of the atoms around the reacting bonds alone. Bader's charges are left out where their basins were doubtful, and on a slab with covalent bonds between like atoms, where their signs can mislead. Löwdin's are on another scale, and are too positive by the electrons that their orbitals miss, as their mean shows. Atoms' moments are Hirshfeld's. A slab's gap and edges are those of the whole thin slab at its k-points, surface states and underside included, so they aren't the material's own. Those points omit Γ, so they can overstate even the slab's gap, and serve only to compare states. Where a molecule has no bound empty level, its LUMO is a state of its box. The dipole is the whole cell's, and is positive where its positive end is on top.", "in_order": [{"state": "the surface before the step", "is": "a minimum", "energy_eV": 0.0, "lengths_Å": {"Br160–H159": 3.81, "Si12–H159": 1.49, "Si11–H159": 3.25, "Si11–Br160": 2.25}, "stiff_vibrations_per_cm": [2165], "bonded_neighbours_Å": {"Si11": "Br160 2.25, Si27 2.35, Si23 2.35, Si12 2.41", "Si12": "H159 1.49, Si28 2.36, Si24 2.36, Si11 2.41", "H159": "Si12 1.49", "Br160": "Si11 2.25"}, "loewdin_charges_e": {"Si11": 0.29, "Si12": 0.15, "H159": -0.04, "Br160": -0.2, "mean of all atoms": 0.04}, "gap_eV": {"r²SCAN+rVV10": 1.96, "HSE06-D3(BJ)": 2.42}, "band_edges_from_the_vacuum_eV": {"r²SCAN+rVV10": {"highest_filled": -5.47, "lowest_empty": -3.51}, "HSE06-D3(BJ)": {"highest_filled": -5.73, "lowest_empty": -3.31}}, "dipole_e_Å": 0.07}, {"state": "the path's start", "is": "a minimum", "energy_eV": 0.0, "lengths_Å": {"Br160–H159": 3.8, "Si12–H159": 1.49, "Si11–H159": 3.25, "Si11–Br160": 2.25}}, {"state": "the saddle", "is": "a saddle", "energy_eV": 3.01, "lengths_Å": {"Br160–H159": 1.45, "Si12–H159": 3.21, "Si11–H159": 2.39, "Si11–Br160": 3.68}, "angles_deg": {"Si12–H159–Br160": 169, "Si11–Br160–H159": 22}, "imaginary_wavenumber_per_cm": 257, "stiff_vibrations_per_cm": [2167], "bonded_neighbours_Å": {"Si11": "Si12 2.27, Si23 2.32, Si27 2.32", "Si12": "Si11 2.27, Si28 2.34, Si24 2.35", "H159": "Br160 1.45", "Br160": "H159 1.45"}, "loewdin_charges_e": {"Si11": 0.08, "Si12": -0.05, "H159": 0.16, "Br160": -0.15, "mean of all atoms": 0.04}, "moments_muB": {"cell": 0.0, "Si12": -0.33, "Si11": 0.25}, "gap_eV": {"r²SCAN+rVV10": 0.9, "HSE06-D3(BJ)": 1.21}, "dipole_e_Å": 0.0}, {"state": "the path's end", "is": "a minimum", "energy_eV": 2.79, "lengths_Å": {"Br160–H159": 1.55, "Si12–H159": 3.99, "Si11–H159": 1.98, "Si11–Br160": 3.49}, "bonded_neighbours_Å": {"Si11": "Si12 2.31, Si23 2.37, Si27 2.37", "Si12": "Si11 2.31, Si24 2.32, Si28 2.32", "H159": "Br160 1.55", "Br160": "H159 1.55"}, "loewdin_charges_e": {"Si11": -0.1, "Si12": 0.24, "H159": 0.12, "Br160": -0.26, "mean of all atoms": 0.04}, "gap_eV": {"r²SCAN+rVV10": 1.08, "HSE06-D3(BJ)": 1.46}, "dipole_e_Å": -0.17}, {"state": "the surface after the step", "is": "a minimum", "bonded_neighbours_Å": {"Si11": "Si12 2.30, Si23 2.38, Si27 2.38", "Si12": "Si11 2.30, Si28 2.33, Si24 2.33"}, "loewdin_charges_e": {"Si11": -0.14, "Si12": 0.22, "mean of all atoms": 0.04}, "gap_eV": {"r²SCAN+rVV10": 1.17, "HSE06-D3(BJ)": 1.56}, "band_edges_from_the_vacuum_eV": {"r²SCAN+rVV10": {"highest_filled": -5.14, "lowest_empty": -3.97}, "HSE06-D3(BJ)": {"highest_filled": -5.33, "lowest_empty": -3.77}}, "dipole_e_Å": 0.14}, {"state": "the leaving gas", "is": "a molecule of HBr", "lengths_Å": {"Br160–H159": 1.42}, "stiff_vibrations_per_cm": [2637], "bonded_neighbours_Å": {"H159": "Br160 1.42", "Br160": "H159 1.42"}, "loewdin_charges_e": {"H159": 0.22, "Br160": -0.14, "mean of all atoms": 0.04}, "homo_lumo_gap_eV": {"r²SCAN+rVV10": 6.8, "HSE06-D3(BJ)": 7.32}}]}, "structures": {"about": "Positions in Å of the reacting groups and the atoms that hold them, with the vacuum along +z. The slab is periodic in its plane, so two bonded atoms may be printed a cell apart. The minima and saddles are r²SCAN+rVV10's.", "the path's start": "Si11 8.41 7.69 14.94; Si12 10.82 7.69 14.99; Si23 7.79 5.75 13.75; Si24 11.43 5.76 13.77; Si27 7.79 9.62 13.75; Si28 11.43 9.61 13.77; H159 11.31 7.69 16.39; Br160 7.56 7.69 17.03", "the saddle": "Si11 8.60 7.69 14.64; Si12 10.85 7.69 14.96; Si23 7.79 5.70 13.77; Si24 11.42 5.74 13.78; Si27 7.79 9.68 13.76; Si28 11.42 9.63 13.78; H159 8.40 7.93 17.01; Br160 7.48 8.15 18.12", "the path's end": "Si11 8.28 7.69 15.13; Si12 10.51 7.69 14.53; Si23 7.79 5.79 13.80; Si24 11.44 5.71 13.75; Si27 7.79 9.59 13.79; Si28 11.44 9.67 13.75; H159 7.21 8.31 16.68; Br160 6.15 9.02 17.56"}, "notes_on_the_results": {"doubts": ["Another proposed path, which might be lower, came to nothing in DFT. The path has a hump, at which no saddle was found."]}, "run_times": ["relaxations with the learned potential PET-MAD and D3(BJ) (160 atoms): 36 s on 8 vCPUs (AMD EPYC).", "search for the step's paths with the learned potential PET-MAD and D3(BJ) (160 atoms): 3,922 s on 16 vCPUs (AMD EPYC).", "r²SCAN+rVV10 relaxation in our DFT code, with the learned potential PET-MAD choosing the steps, 4 runs (158 to 160 atoms): 58 to 102 s each on 16 vCPUs (AMD EPYC).", "r²SCAN+rVV10 single point in our DFT code, with a search for lower electronic states, 8 runs (158 to 160 atoms): 117 to 355 s each on 16 vCPUs (AMD EPYC, Intel Xeon).", "r²SCAN+rVV10 search for saddles and their ends in our DFT code, with the learned potential PET-MAD choosing the steps (160 atoms): 14,635 s on 16 vCPUs (AMD EPYC).", "r²SCAN+rVV10 relaxation of a molecule in our DFT code, with the learned potential PET-MAD choosing the steps (2 atoms): 24 s on 8 vCPUs (AMD EPYC).", "r²SCAN+rVV10 single point of a molecule in our DFT code, with a search for lower electronic states (2 atoms): 29 s on 8 vCPUs (AMD EPYC).", "rev-vdW-DF2 single point of a molecule in our DFT code, with a search for lower electronic states (2 atoms): 11 s on 8 vCPUs (AMD EPYC).", "RPBE single point of a molecule in our DFT code, with a search for lower electronic states (2 atoms): 14 s on 8 vCPUs (AMD EPYC).", "HSE06-D3(BJ) single point of a molecule in our DFT code, with a search for lower electronic states (2 atoms): 30 s on 8 vCPUs (AMD EPYC).", "rev-vdW-DF2 single point in our DFT code, with a search for lower electronic states (160 atoms): 132 s on 16 vCPUs (AMD EPYC).", "RPBE single point in our DFT code, with a search for lower electronic states (160 atoms): 63 s on 16 vCPUs (AMD EPYC).", "HSE06-D3(BJ) single point in our DFT code, with a search for lower electronic states (160 atoms): 21 s on one H200.", "rev-vdW-DF2 single points on 3 structures in our DFT code, with a search for lower electronic states (160 atoms): 418 s on 16 vCPUs (AMD EPYC).", "RPBE single points on 3 structures in our DFT code, with a search for lower electronic states (160 atoms): 273 s on 16 vCPUs (AMD EPYC).", "HSE06-D3(BJ) single points on 3 structures in our DFT code, with a search for lower electronic states (160 atoms): 66 s on one H200.", "r²SCAN+rVV10 force constants by finite differences in our DFT code, 4 runs (158 to 160 atoms): 540 to 2,478 s each on 16 vCPUs (AMD EPYC).", "r²SCAN+rVV10 force constants by finite differences in our DFT code (2 atoms): 60 s on 8 vCPUs (AMD EPYC).", "single points of a molecule or a capped cluster in HSE06-D3(BJ), ωB97M-V, r²SCAN+rVV10, in a triple-zeta basis, in our DFT code, 4 runs (2 to 23 atoms): 3 to 32 s each on 8 vCPUs (AMD EPYC).", "CCSD(T) of a molecule or a capped cluster in a triple-zeta basis, with MP2 in a quadruple-zeta one, in our DFT code, 3 runs (21 to 23 atoms): 75 to 155 s each on 32 vCPUs (AMD EPYC).", "CCSD(T) of a molecule or a capped cluster in a triple-zeta basis, with MP2 in a quadruple-zeta one, in our DFT code (2 atoms): 3 s on 8 vCPUs (AMD EPYC)."]}